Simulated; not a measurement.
{"formula": "Y2ScCSb", "space_group": "P4/mmm", "property": "relaxed structure and formation energy", "method": {"name": "r²SCAN", "program": "dft", "known_error": "On compounds other than oxides and halides in our tests, it missed measured formation enthalpies by 0.06 eV per atom and volumes by 1.6% on average. Its competing phases and elements may have used any of our builds. Put on one zero, their energies agreed within 0.13 meV per atom in nine of ten, but about one magnetic run in fifty ended in another state."}, "notes": ["A learned potential took the relaxation's first steps, and DFT finished it. No distortion of lower symmetry was looked for, except any that an order of spins or orbitals brings, so the crystal may be unstable against one.", "The values with spin–orbit coupling rest on a further run, with no atom moved. All the others leave it out.", "The hull is built from a list of measured and predicted phases of these elements, in the same method. Most of those were relaxed by a learned potential and then loosely by DFT, which in a few left the potential's cell as it was.", "In our tests the cohesive energies of 22 transition metals missed by 0.4 eV per atom on average, and a compound carries its elements' errors in proportion.", "The states at the Fermi level are averaged over about 0.1 eV.", "Our list of phases has no other structure of this formula, so none was compared."], "structure": {"cell": {"a": 4.877, "c": 4.54}, "sites": [["Y", "2e", 0, 0.5, 0.5], ["Sc", "1a", 0, 0, 0], ["C", "1b", 0, 0, 0.5], ["Sb", "1c", 0.5, 0.5, 0]], "relaxed_in": "r²SCAN", "before_relaxation": {"source": "a calculated one from the Alexandria database", "space_group": "P4/mmm", "cell": {"a": 4.892, "c": 4.55}, "sites": [["Y", "2e", 0, 0.5, 0.5], ["Sc", "1a", 0, 0, 0], ["C", "1b", 0, 0, 0.5], ["Sb", "1c", 0.5, 0.5, 0]]}}, "values": {"formation_energy_eV_per_atom": -0.806, "energy_above_hull_meV_per_atom": 91, "cohesive_energy_eV_per_atom": 5.29, "band_gap_eV": 0.0, "states_at_fermi_level_per_eV_per_atom": 0.65, "unenhanced_sommerfeld_coefficient_mJ_per_K2_per_mol_of_atoms": 1.54, "density_g_per_cm3": 5.48, "volume_Å3_per_atom": 21.59, "magnetic_order": "none", "list_of_orders": [{"order": "parallel spins", "energy_meV_per_magnetic_atom": -2.0}, {"order": "no moments", "energy_meV_per_magnetic_atom": 0}], "formation_energy_with_spin_orbit_eV_per_atom": -0.806, "band_gap_with_spin_orbit_eV": 0.0, "states_at_fermi_level_with_spin_orbit_per_eV_per_atom": 0.65, "dimensions_of_bonding": 3, "is_polar": false, "nearest_neighbours_Å": {"Sc–C": 2.27, "Y–C": 2.44, "Y–Sb": 3.33}, "neighbours": {"Y": "2 C at 2.44 Å (180° apart), 4 Sc at 3.33 Å, 4 Sb at 3.33 Å and 4 Y at 3.45 Å", "Sc": "2 C at 2.27 Å (180° apart), 8 Y at 3.33 Å and 4 Sb at 3.45 Å", "C": "2 Sc at 2.27 Å and 4 Y at 2.44 Å [CSc₂Y₄ octahedron]", "Sb": "8 Y at 3.33 Å and 4 Sc at 3.45 Å [cuboctahedron]"}, "lowest_mixture_of_other_formulas": [{"formula": "Y2Sc2CSb2", "space_group": "I4/mmm", "share_of_atoms": 0.7, "formation_energy_eV_per_atom": -1.102, "structure_is_from": "Alexandria"}, {"formula": "Y2C", "space_group": "R-3m", "share_of_atoms": 0.3, "formation_energy_eV_per_atom": -0.418, "structure_is_from": "the Materials Project"}], "energy_above_that_mixture_meV_per_atom": 91}, "notes_on_the_results": {"notes": ["The formation energy is relative to hcp Y (ferromagnetic in r²SCAN, unlike the real metal; the moments lower that metal by about 40 meV per Y atom), hcp Sc (ferromagnetic in r²SCAN, unlike the real metal; the moments lower that metal by about 40 meV per Sc atom), graphite and rhombohedral Sb.", "This is the lowest state found from seven collinear starts. The list's distances and energies, per Sc, are from rougher runs with fewer k-points, on the structure relaxed from parallel spins. With the two compared states relaxed and with the full k-points, the lowest of them loses its moments."]}, "run_times": {"relaxation_and_ground_state": ["The learned potential PET-MAD, first guess at the structure, which DFT may not use (5 atoms): 12 s on 4 vCPUs (Intel Xeon).", "r²SCAN single point, 12 runs: from 6 s (5 atoms, 288 k-points, light settings) to 53 s (10 atoms, 144 k-points, spin-polarised, light settings) on 4 vCPUs (AMD EPYC), summing to 3.4 min.", "r²SCAN relaxation, 2 runs (5 atoms, 360 k-points, spin-polarised, 4 steps): 14 to 15 s each on 4 vCPUs (AMD EPYC).", "r²SCAN single point with band energies (5 atoms, 384 k-points, bands at 207 k-points): 13 s on 4 vCPUs (AMD EPYC).", "r²SCAN single point with density of states (5 atoms, 250 k-points, 2,000-point k-mesh for the density of states): 12 s on 4 vCPUs (AMD EPYC).", "r²SCAN+SOC single point with density of states (5 atoms, 250 k-points, 2,000-point k-mesh for the density of states): 12 s on 16 vCPUs (AMD EPYC).", "Together these used 21 vCPU-minutes."]}}